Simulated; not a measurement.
{"formula": "CaYNi10", "space_group": "Pmmm", "property": "orbital make-up of the electronic states", "method": {"name": "r²SCAN, with Löwdin's projections of the states", "program": "our DFT code", "known_error": "In our tests on 61 crystals, our DFT code and VASP agreed within 0.05 eV on a centre and 1 point on a share nine times in ten, but another choice of orbitals often changes a share by 10 to 60% of itself, and typically moves a centre by 0.1 eV, or by 0.3 for an early metal's d and 0.7 for a metal's p."}, "notes": ["Our DFT code projects the states on free atoms' orbitals, made orthogonal by Löwdin's method, and our own script averages over energy, so counts and shares are approximate.", "A shell's centre is the mean energy of the middle 80% of its filled states, over all its element's atoms, and its marks are the means around their 10% and 90% points. Its count includes its share of the bonds, so a formally empty shell has one too.", "Energies are from the Fermi level, and states are counted down to −12 eV, or −17 for Y 4d. A shell may have gaps between its marks, so its centre is a mean and needn't be a level. Weight in a distant band can pull a mark far out, and the centre too.", "Densities of states are of both spins, and are converged to about 5%, except beside narrow peaks and in dips. Those at the Fermi level are averaged over about 0.1 eV, so beside a steep edge they take in its tail.", "The rest of the states lies in shells that aren't named, such as most elements' outer s, or in no orbital, as between the atoms. Most metals' empty p shells aren't projected on, so their neighbours' counts and shares take in part of that weight.", "The empty d shell of Ca is projected on for the shares, and not for the counts.", "The d shells of Ca and Y are wide enough to take in part of the neighbours' states, so their weight in the filled states and at the Fermi level can be too high.", "The remaining notes are on the crystal's structure and ground state.", "r²SCAN can give a metal moments that are too large, or that the real one lacks, and can choose the wrong order."], "structure": {"cell": {"a": 3.902, "b": 4.864, "c": 8.418}, "sites": [["Ca", "1a", 0, 0, 0], ["Y", "1g", 0, 0.5, 0.5], ["Ni", "1d", 0.5, 0, 0.5], ["Ni", "1f", 0.5, 0.5, 0], ["Ni", "2q", 0, 0, 0.3341], ["Ni", "2r", 0, 0.5, 0.1674], ["Ni", "4v", 0.5, 0.2523, 0.2527]], "relaxed_in": "r²SCAN", "starting_structure": "a calculated one from the Alexandria database"}, "values": {"filled_shells": {"Y 4d": {"electrons_per_atom": 2.3, "centre_eV": -2.84, "lower_mark_eV": -5.1, "upper_mark_eV": -0.8}, "Ni 3d": {"electrons_per_atom": 8.9, "centre_eV": -1.93, "lower_mark_eV": -3.6, "upper_mark_eV": -0.6}}, "states_at_the_fermi_level_per_eV_per_atom": 0.76, "mean_states_per_eV_per_atom_in_ranges_from_the_fermi_level": {"−1.5 to 0 eV": 2.07, "−0.3 to 0 eV": 1.0, "0 to 0.3 eV": 0.67, "0 to 1.5 eV": 0.55}, "shares_at_the_fermi_level_percent": {"Ni 3d": 82, "Y 4d": 3, "Ca 3d": 2, "the rest": 14}, "states_at_the_fermi_level_per_eV_per_atom_of_its_element": {"Ca 3d": 0.15, "Y 4d": 0.25, "Ni 3d": 0.74}}, "ground_state": {"method": "r²SCAN", "program": "our DFT code", "energy_above_hull_meV_per_atom": 0, "magnetic_order": "ferromagnetic"}, "notes_on_the_results": {"notes": ["Within 1.5 eV of the Fermi level the density of states, per eV and atom and averaged over about 0.1 eV, is highest (2.71) at −0.90 eV. Within 1.5 eV of the Fermi level it is lowest (0.39) at +0.95 eV."]}, "run_times": {"this_property": ["Our DFT code, r²SCAN single point with density of states, 2 runs (12 atoms, 315 k-points, 1,904-point k-mesh for the density of states, spin-polarised): 86 s to 1.8 min each on 16 vCPUs (AMD EPYC).", "Of these, the runs added for the analysis of the shells (methods run: r²SCAN) used 28 vCPU-minutes.", "Of these, the runs added for the analysis of the Fermi level (methods run: r²SCAN) used 23 vCPU-minutes.", "A calculation may also rest on runs that weren't added for it."]}}